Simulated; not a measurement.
{"formula": "FeGa3", "space_group": "P4_2/mnm", "property": "relaxed structure and ground state", "method": {"name": "LDA", "program": "dft", "in_general": "The crystal is relaxed with density functional theory in a plane-wave PAW code, using LDA, the local density approximation, with spin. DFT starts from a learned potential's guess (PET-MAD or PET-OMat) where that lies near the starting structure, and from the starting structure too where the guess goes far. A few collinear magnetic orders are tried wherever a moment survives, and the relaxation keeps the starting symmetry unless such an order lowers it. All this is at 0 K, for perfectly ordered crystals, without zero-point energy, spin–orbit coupling, a Hubbard U or long-range dispersion forces.", "caveats": ["Its PAW files were made for PBE, and in tests two programs' LDA formation energies typically differed by 0.01 eV per atom, and by 0.02 in oxides."]}, "values": {"volume_Å3_per_atom": 14.92, "density_g_per_cm3": 7.37, "formation_energy_eV_per_atom": -0.275, "band_gap_eV": 0.36, "least_direct_gap_eV": 0.62, "magnetic_order": "none"}, "structure": {"cell": {"a": 6.11, "c": 6.395}, "sites": [["Fe", "4f", 0.1559, 0.1559, 0], ["Ga", "4c", 0, 0.5, 0], ["Ga", "8j", 0.3442, 0.3442, 0.263]], "relaxed_in": "LDA", "starting_structure": "a measured one from the Crystallography Open Database", "before_relaxation": {"space_group": "P4_2/mnm", "cell": {"a": 6.263, "c": 6.555}, "sites": [["Fe", "4f", 0.1563, 0.1563, 0], ["Ga", "4c", 0, 0.5, 0], ["Ga", "8j", 0.3444, 0.3444, 0.262]]}}, "measured": ["Measured at an unlisted temperature: a = 6.263 Å and c = 6.555 Å (Häussermann et al., Journal of Solid State Chemistry 165, 94, 2002; COD 1534868). The relaxed volume is 7.2% smaller. In the measured cell, the relaxed fractional coordinates put every atom within 0.01 Å of its measured place."], "notes_on_the_results": {"notes": ["Relaxed FeGa₃: space group P4_2/mnm, 16 atoms in the primitive cell, 14.92 Å³ per atom, 7.37 g/cm³", "Neighbours: Fe has 8 Ga (2 at 2.31, 2 at 2.34 and 4 at 2.43 Å) and 1 Fe at 2.69 Å. Ga1 has 2 Fe at 2.31 Å (180° apart) and 8 Ga (4 at 2.76 and 4 at 2.86 Å). Ga2 has 3 Fe (1 at 2.34 and 2 at 2.43 Å) and 5 Ga (1 at 2.69, 2 at 2.76 and 2 at 2.86 Å).", "Formation energy: −0.275 eV per atom, from hcp Fe (space group P6_3/mmc; LDA puts this form 160 meV per atom lower than bcc Fe) and α-Ga (space group Cmce).", "Magnetism: no moments. No lower state came from starting with parallel or opposed spins.", "Band gap (LDA): 0.36 eV, indirect, from a point near k = (0.4, 0.4, 0.5) to a point near k = (0, 0, 0.4). The least direct gap is 0.62 eV, at a point near k = (0, 0, 0.4). Here k is in the reciprocal axes of the conventional cell."]}, "run_times": {"this_calculation": ["LDA single point, 7 runs (16 atoms): from 4 s (48 k-points, light settings) to 2.5 min (128 k-points, spin-polarised, light settings) on 4 vCPUs (AMD EPYC), summing to 5.3 min.", "LDA single point, 2 runs (32 atoms, 4×4×4 k-mesh, spin-polarised, light settings): 18 to 21 s each on 16 vCPUs (AMD EPYC).", "LDA relaxation (16 atoms, 5×5×5 k-mesh, 5 steps): 34 s on 4 vCPUs (AMD EPYC).", "LDA single point with band energies, 3 runs (16 atoms, 5×5×5 k-mesh): from 16 s (bands at 7 k-points) to 37 s (bands at 79 k-points) on 4 vCPUs (AMD EPYC), summing to 72 s.", "Together these used 39 vCPU-minutes."]}}